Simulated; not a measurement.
{"formula": "Gd2PIBr", "space_group": "P3m1", "property": "band gap", "method": {"name": "HSE06, without phonons or spin–orbit coupling", "program": "dft", "known_error": "In our tests HSE06 left no gap in two magnets that are measured to have one of about 1 eV or more."}, "notes": ["The calculation keeps the crystal's symmetry, so it could miss a gap that needs orbitals or charges to order, or atoms to pair.", "The remaining notes are on the crystal's structure and ground state.", "Without a U, r²SCAN+rVV10 can turn an insulating oxide or halide with moments into a metal."], "caution": "The crystal's structure or ground state is in some doubt; see the notes after the results.", "structure": {"cell": {"a": 4.077, "c": 10.234}, "sites": [["Gd", "1a", 0, 0, 0], ["Gd", "1b", "1/3", "2/3", 0.2985], ["P", "1c", "2/3", "1/3", 0.149], ["I", "1a", 0, 0, 0.501], ["Br", "1b", "1/3", "2/3", 0.8237]], "relaxed_in": "r²SCAN+rVV10", "starting_structure": "a calculated one from the Open Quantum Materials Database"}, "values": {"band_gap_eV": 0.0}, "ground_state": {"method": "r²SCAN+rVV10", "program": "dft", "energy_above_hull_meV_per_atom": 4, "band_gap_eV": 0.0, "band_gap_with_spin_orbit_eV": 0.0, "magnetic_order": "antiferromagnetic", "kind_of_order_is_decided_in_this_method": false}, "notes_on_the_results": {"notes": ["The remaining notes are on the crystal's structure and ground state.", "The magnetic order is undecided, since the lowest states are too close to rank with confidence.", "r²SCAN+rVV10 can choose the wrong magnetic order in a metal."]}, "run_times": {"this_property": ["HSE06 single point with band energies (10 atoms, 64 k-points, bands at 7 k-points, spin-polarised): 2.3 min on 16 vCPUs (Intel Xeon).", "HSE06 single point with band energies (10 atoms, 64 k-points, bands at 7 k-points, spin-polarised): 1.8 min on 32 vCPUs (Intel Xeon).", "PBEsol+U single point, 2 runs (10 atoms, 10 k-points, spin-polarised): 9 to 16 s each on 4 vCPUs (Intel Xeon).", "PBEsol+U search for the lowest filling of the orbitals (10 atoms, 10 k-points, spin-polarised, light settings): 84 s on 4 vCPUs (Intel Xeon).", "Together these used 1.7 vCPU-hours."]}}